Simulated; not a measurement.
{"formula": "Au3Zn", "space_group": "I4_1/acd", "property": "Mössbauer parameters", "of": {"nucleus": "197Au"}, "method": {"name": "r²SCAN", "program": "dft", "known_error": "Those of linear gold(I) were 11 to 38% too small, and those of square-planar gold(III) up to 1.9 mm/s off, most of all where the measured one is near zero."}, "notes": ["Spin–orbit coupling is left out, which can move the gradients at and beside Au. In our tests it moved some heavy elements' by next to nothing, and Bi's in Bi₂Se₃ by over half."], "caution": "Some of these results are doubtful; see the notes after them.", "structure": {"origin_choice": 2, "cell": {"a": 5.67, "c": 33.104}, "sites": [["Au", "16d", 0, 0.25, 0.3155], ["Au", "16e", 0.2488, 0, 0.25], ["Au", "16f", 0.18, 0.43, 0.125], ["Zn", "16d", 0, 0.25, 0.0565]], "relaxed_in": "r²SCAN", "starting_structure": "a measured one from the Crystallography Open Database"}, "values": {"sites": {"Au1": {"isomer_shift_mm_per_s": null, "quadrupole_splitting_mm_per_s": -0.94, "Vzz_1e21_V_per_m2": -8.82, "asymmetry": 0.06, "Vzz_axis": "along c"}, "Au2": {"isomer_shift_mm_per_s": null, "quadrupole_splitting_mm_per_s": 0.46, "Vzz_1e21_V_per_m2": 4.29, "asymmetry": 0.0, "Vzz_axis": "at 44° to its shortest bond (to Zn)"}, "Au3": {"isomer_shift_mm_per_s": null, "quadrupole_splitting_mm_per_s": 0.91, "Vzz_1e21_V_per_m2": 7.9, "asymmetry": 0.75, "Vzz_axis": "along c"}}}, "ground_state": {"method": "r²SCAN", "program": "dft", "energy_above_hull_meV_per_atom": 0, "magnetic_order": "none"}, "notes_on_the_results": {"notes": ["The parameters are for atoms at rest. Velocities are for the γ ray of 77.3 keV. The splitting has the sign of eQVzz, for the ground level's tabulated quadrupole moment Q of +547 mb (Stone, IAEA, INDC(NDS)-0833, 2021). A site's number counts its element's sites in the structure's order.", "At Au1 the isomer shift comes out as +0.25 mm/s.", "At Au2 the isomer shift comes out as +0.42 mm/s.", "At Au2, a coarser mesh of k-points changes the quadrupole splitting by 0.02 mm/s.", "At Au3 the isomer shift comes out as +0.04 mm/s.", "At Au3, a coarser mesh of k-points changes the quadrupole splitting by 0.06 mm/s.", "By Löwdin's projections in the DFT code, Au1's d orbitals hold 9.78 electrons, and dxy + dx²−y² − (dxz + dyz)/2 − dz² is +0.01, with z along the axis of Vzz; Au2's d orbitals hold 9.77 electrons, and dxy + dx²−y² − (dxz + dyz)/2 − dz² is −0.01, with z along the axis of Vzz; Au3's d orbitals hold 9.76 electrons, and dxy + dx²−y² − (dxz + dyz)/2 − dz² is +0.01, with z along the axis of Vzz. These counts move charge from anions to cations, so they compare only between sites with like neighbours, and to about 0.03 electron. A positive imbalance makes Vzz more positive, but uneven p orbitals, which aren't counted, often outweigh it.", "The isomer shift is against a source in Pt, from the density at the nucleus by a straight line that is fitted to the measured shifts of 12 sites. It misses those by nearly a fifth of their range, so the shift isn't given as a value."]}, "run_times": {"this_property": ["r²SCAN single point with electric field gradients (32 atoms, 243 k-points): 75 s on 4 vCPUs (Intel Xeon).", "r²SCAN single point with electric field gradients on a coarser k-mesh as a check (32 atoms, 100 k-points): 1.9 min on 4 vCPUs (Intel Xeon).", "r²SCAN single point (32 atoms, 243 k-points): 41 s on 16 vCPUs (AMD EPYC).", "Together these used 24 vCPU-minutes."]}}